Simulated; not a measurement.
{"formula": "CaPdPt2O6", "space_group": "Cmmm", "property": "electric field gradients and quadrupole couplings", "method": {"name": "r²SCAN", "program": "dft", "known_error": "In our tests on 74 crystals, 83 quadrupole couplings of various elements lay typically 10% from the measured ones, and within 25% four times in five, though small ones can be far off."}, "notes": ["The gradients are for atoms at rest. Vzz is the tensor's principal value of largest size. A coupling is the size of eQVzz/h, for the isotope's tabulated quadrupole moment Q (Stone, IAEA, INDC(NDS)-0833, 2021). A site's number counts its element's sites in the structure's order.", "Spin–orbit coupling is left out, which can move the gradients at and beside Pt. In our tests it moved some heavy elements' by next to nothing, and Bi's in Bi₂Se₃ by over half."], "caution": "Some of these results are doubtful; see the notes after them.", "values": {"sites": {"Ca": {"Vzz_1e21_V_per_m2": -5.28, "asymmetry": 0.42, "isotope": "43Ca", "quadrupole_coupling_size_MHz": 5.2, "highest_NQR_line_MHz": 1.09}, "Pd": {"Vzz_1e21_V_per_m2": null}, "Pt": {"Vzz_1e21_V_per_m2": null}, "O1": {"Vzz_1e21_V_per_m2": -14.8, "asymmetry": 0.86, "Vzz_axis": "along c", "isotope": "17O", "quadrupole_coupling_size_MHz": 9.16, "highest_NQR_line_MHz": 2.48}, "O2": {"Vzz_1e21_V_per_m2": -13.2, "asymmetry": 0.23, "Vzz_axis": "at 72° to its shortest bond (to Pd)", "isotope": "17O", "quadrupole_coupling_size_MHz": 8.19, "highest_NQR_line_MHz": 2.43}}}, "structure": {"cell": {"a": 7.23, "b": 10.198, "c": 3.206}, "sites": [["Ca", "2a", 0, 0, 0], ["Pd", "2b", 0.5, 0, 0], ["Pt", "4f", 0.25, 0.25, 0.5], ["O", "4j", 0, 0.1631, 0.5], ["O", "8p", 0.2064, 0.3695, 0]], "relaxed_in": "r²SCAN", "starting_structure": "a guess, made by putting other elements into another crystal's structure, and relaxing or resizing it with learned potentials"}, "ground_state": {"method": "r²SCAN", "program": "dft", "energy_above_hull_meV_per_atom": 0, "magnetic_order": "none"}, "notes_on_the_results": {"notes": ["In 10²¹ V/m², Vzz comes out as −8.89 (asymmetry 0.11) at Pd and −19.8 (asymmetry 0.68) at Pt. That isn't given as a value, since it's what is left of large parts that cancel, on which our codes have disagreed.", "By Löwdin's projections, O1's p orbital along the axis of Vzz holds 1.88 electrons, and the two across it 1.55 each on average; O2's p orbital along the axis of Vzz holds 1.83 electrons, and the two across it 1.54 each on average. These counts move charge from anions to cations, so they compare only between sites with like neighbours, and to about 0.03 electron. In our tests such counts followed large changes of a gradient, but not always those of about 10%.", "Where the asymmetry is near 1, Vzz's sign and axis say little.", "The remaining notes are on the crystal's structure and ground state.", "In our tests on compounds of Rh, Ir, Pd, Pt or Au with oxygen or a halogen, so narrow a gap in r²SCAN was typically 45 to 65% narrower than HSE06's, which may itself be too wide."]}, "run_times": {"this_property": ["r²SCAN single point with electric field gradients (10 atoms, 300 k-points): 9 s on 4 vCPUs (AMD EPYC).", "r²SCAN single point (10 atoms, 300 k-points): 11 s on 4 vCPUs (AMD EPYC).", "Together these used 80 vCPU-seconds."]}}